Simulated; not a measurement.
{"formula": "Ca2SnS4", "space_group": "Ama2", "property": "relaxed structure and formation energy", "method": {"name": "r²SCAN+rVV10", "program": "dft"}, "notes": ["A learned potential took the relaxation's first steps, and DFT finished it. No distortion of lower symmetry was looked for, except any that an order of spins or orbitals brings, so the crystal may be unstable against one.", "The values with spin–orbit coupling rest on a further run, with no atom moved. All the others leave it out.", "The hull is built from a list of measured and predicted phases of these elements, in the same method. Most of those were relaxed by a learned potential and then loosely by DFT, which in a few left the potential's cell as it was.", "A label such as Ca1 counts that element's sites, in the structure's order.", "The formation energy is relative to fcc Ca, grey Sn and orthorhombic S₈.", "The gap in r²SCAN+rVV10 is typically 20 to 30% too narrow, by our tests."], "caution": "Some of these results are doubtful; see the notes after them.", "structure": {"cell": {"a": 9.669, "b": 10.031, "c": 6.977}, "sites": [["Ca", "4a", 0, 0, 0], ["Ca", "4b", 0.25, 0.1918, 0.4616], ["Sn", "4b", 0.25, 0.2766, 0.9738], ["S", "4b", 0.25, 0.0643, 0.8066], ["S", "4b", 0.25, 0.445, 0.734], ["S", "8c", 0.052, 0.2665, 0.1779]], "relaxed_in": "r²SCAN+rVV10", "before_relaxation": {"source": "a calculated one from the Alexandria database", "space_group": "Ama2", "cell": {"a": 9.801, "b": 10.188, "c": 7.023}, "sites": [["Ca", "4a", 0, 0, 0], ["Ca", "4b", 0.25, 0.1893, 0.4582], ["Sn", "4b", 0.25, 0.2748, 0.9713], ["S", "4b", 0.25, 0.0636, 0.804], ["S", "4b", 0.25, 0.4417, 0.7292], ["S", "8c", 0.054, 0.2624, 0.178]]}}, "values": {"formation_energy_eV_per_atom": -1.565, "energy_above_hull_meV_per_atom": 79, "cohesive_energy_eV_per_atom": 4.45, "band_gap_eV": 3.0, "gap_is_direct": false, "least_direct_gap_eV": 3.1, "density_g_per_cm3": 3.21, "volume_Å3_per_atom": 24.17, "magnetic_order": "none", "formation_energy_with_spin_orbit_eV_per_atom": -1.563, "band_gap_with_spin_orbit_eV": 3.0, "least_direct_gap_with_spin_orbit_eV": 3.08, "dimensions_of_bonding": 3, "is_polar": true, "nearest_neighbours_Å": {"Sn–S": 2.38, "Ca–S": 2.73}, "neighbours": {"Ca1": "8 S at 2.84 to 3.28 Å [distorted CaS₈ triangular dodecahedron]", "Ca2": "7 S at 2.73 to 3.31 Å [1 more S at 3.89 Å]", "Sn": "4 S (1 at 2.38, 2 at 2.39 and 1 at 2.43 Å) [SnS₄ tetrahedron, angles 104 to 117°]", "S1": "1 Sn at 2.43 Å and 3 Ca (1 at 2.73 and 2 at 2.84 Å)", "S2": "1 Sn at 2.38 Å and 4 Ca (1 at 2.94, 2 at 2.97 and 1 at 3.17 Å)", "S3": "1 Sn at 2.39 Å and 4 Ca at 2.85 to 3.31 Å"}, "shortest_distances_of_other_pairs_Å": {"Ca–Sn": 3.51, "Ca–Ca": 3.93}, "lowest_mixture_of_other_formulas": [{"formula": "CaS", "space_group": "Fm-3m", "share_of_atoms": 0.571, "formation_energy_eV_per_atom": -2.485, "structure_is_from": "the Materials Project"}, {"formula": "SnS2", "space_group": "P-3m1", "share_of_atoms": 0.429, "formation_energy_eV_per_atom": -0.521, "structure_is_from": "the Materials Project"}], "energy_above_that_mixture_meV_per_atom": 79}, "measured": ["Measured on Ca2SnS4 (orthorhombic): band gap 2.32 eV.", "Measured on Ca2SnS4 (orthorhombic, Pnma): density 2.9256 g/cm³ (calculated from X-ray cell)."], "notes_on_the_results": {"notes": ["Through its 8 S, Ca1 shares faces with 2 Ca, edges with 6 Ca and 2 Sn, and corners with 4 Ca and 4 Sn. Through its 7 S, Ca2 shares faces with 2 Ca, edges with 4 Ca and 2 Sn, and corners with 6 Ca and 3 Sn. Through its 4 S, Sn shares edges with 4 Ca, and corners with 7 Ca.", "Another structure of this formula, one from the Materials Project in space group Pbam, lies 62 meV per atom below the crystal. That structure has a formation energy of −1.627 eV per atom and 22.6 Å³ per atom, and is listed with 14 atoms in its primitive cell. On its own mesh of k-points, that structure's gap is 1.3 eV in r²SCAN+rVV10.", "Another structure of this formula, one from the Materials Project in space group Pnma, lies 57 meV per atom below the crystal.", "No moments survive from a start with parallel spins.", "The band gap is indirect, from a point near k = (0.33, 0, 0) to Γ. At their nearest, the two edges' k-points lie 0.22 Å⁻¹ apart. The least direct gap lies at Γ. Here k is in the reciprocal axes of the conventional cell."], "on_the_method": {"known_error": "On compounds with a large volume per atom in our tests, it missed measured formation enthalpies by 0.06 eV per atom and volumes by 1.7% on average. Its competing phases and elements may have used any of our builds. Put on one zero, their energies agreed within 0.13 meV per atom in nine of ten, but about one magnetic run in fifty ended in another state."}}, "run_times": {"relaxation_and_ground_state": ["The learned potential PET-MAD, first guess at the structure, which DFT may not use (14 atoms): 10 s on 4 vCPUs (Intel Xeon).", "r²SCAN+rVV10 single point, 2 runs (14 atoms): 9 s (18 k-points) and 24 s (32 k-points, spin-polarised) on 4 vCPUs (Intel Xeon).", "r²SCAN+rVV10 single point (14 atoms, 144 k-points): 8 s on 16 vCPUs (Intel Xeon).", "r²SCAN+rVV10 relaxation (14 atoms, 32 k-points, 5 steps): 10 s on 16 vCPUs (Intel Xeon).", "r²SCAN+rVV10 single point with band energies (14 atoms, 32 k-points, bands at 55 k-points): 13 s on 16 vCPUs (Intel Xeon).", "r²SCAN+rVV10 single point with band energies (14 atoms, 32 k-points, bands at 22 k-points): 21 s on 4 vCPUs (Intel Xeon).", "r²SCAN+rVV10+SOC single point with band energies (14 atoms, 18 k-points, bands at 10 k-points): 17 s on 16 vCPUs (Intel Xeon).", "Together these used 17 vCPU-minutes."]}}